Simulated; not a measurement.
{"formula": "Mg2Ir5InSi2", "space_group": "P4/mbm", "property": "orbital make-up of the electronic states", "method": {"name": "r²SCAN, with Löwdin's projections of the states", "program": "our DFT code", "known_error": "In our tests on 61 crystals, our DFT code and VASP agreed within 0.05 eV on a centre and 1 point on a share nine times in ten, but another choice of orbitals often changes a share by 10 to 60% of itself, and typically moves a centre by 0.1 eV, or by 0.3 for an early metal's d and 0.7 for a metal's p."}, "notes": ["Our DFT code projects the states on free atoms' orbitals, made orthogonal by Löwdin's method, and our own script averages over energy, so counts and shares are approximate.", "A shell's centre is the mean energy of the middle 80% of its filled states, over all its element's atoms, and its marks are the means around their 10% and 90% points. Its count includes its share of the bonds, so a formally empty shell has one too.", "Energies are from the Fermi level, and states are counted down to −12 eV, or −17 for In 5s, In 5p and Si 3p. A shell may have gaps between its marks, so its centre is a mean and needn't be a level. Weight in a distant band can pull a mark far out, and the centre too.", "Densities of states are of both spins, and are converged to about 5%, except beside narrow peaks and in dips. Those at the Fermi level are averaged over about 0.1 eV, so beside a steep edge they take in its tail.", "The rest of the states lies in shells that aren't named, such as most elements' outer s, or in no orbital, as between the atoms. Most metals' empty p shells aren't projected on, so their neighbours' counts and shares take in part of that weight.", "These states are calculated without spin–orbit coupling, which would split In 5p and Ir 5d."], "structure": {"cell": {"a": 9.516, "c": 3.415}, "sites": [["Mg", "4g", 0.1722, 0.6722, 0], ["Ir", "2c", 0, 0.5, 0.5], ["Ir", "8j", 0.0726, 0.2122, 0.5], ["In", "2a", 0, 0, 0], ["Si", "4g", 0.3724, 0.8724, 0]], "relaxed_in": "r²SCAN", "starting_structure": "a calculated one from the Alexandria database"}, "values": {"filled_shells": {"Ir 5d": {"electrons_per_atom": 8.3, "centre_eV": -2.83, "lower_mark_eV": -5.6, "upper_mark_eV": -0.9}, "In 5s": {"electrons_per_atom": 1.1, "centre_eV": -6.8, "lower_mark_eV": -8.7, "upper_mark_eV": -3.6}, "In 5p": {"electrons_per_atom": 2.4, "centre_eV": -3.87, "lower_mark_eV": -7.5, "upper_mark_eV": -1.0}, "Si 3p": {"electrons_per_atom": 2.8, "centre_eV": -5.16, "lower_mark_eV": -7.5, "upper_mark_eV": -1.8}}, "states_at_the_fermi_level_per_eV_per_atom": 0.29, "mean_states_per_eV_per_atom_in_ranges_from_the_fermi_level": {"−1.5 to 0 eV": 0.8, "−0.3 to 0 eV": 0.33, "0 to 0.3 eV": 0.24, "0 to 1.5 eV": 0.22}, "shares_at_the_fermi_level_percent": {"Ir 5d": 58, "Si 3p": 10, "In 5p": 9, "In 5s": 1, "the rest": 22}, "states_at_the_fermi_level_per_eV_per_atom_of_its_element": {"Ir 5d": 0.33, "In 5s": 0.029, "In 5p": 0.26, "Si 3p": 0.14}}, "ground_state": {"method": "r²SCAN", "program": "our DFT code", "energy_above_hull_meV_per_atom": 46, "magnetic_order": "none"}, "notes_on_the_results": {"notes": ["Within 1.5 eV of the Fermi level the density of states, per eV and atom and averaged over about 0.1 eV, is highest (1.45) at −1.45 eV. Within 1.5 eV of the Fermi level it is lowest (0.16) at +0.85 eV."]}, "run_times": {"this_property": ["Our DFT code, r²SCAN single point with density of states (20 atoms, 160 k-points, 931-point k-mesh for the density of states): 50 s on 16 vCPUs (Intel Xeon)."]}}